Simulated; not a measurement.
{"formula": "La2PdSn2", "space_group": "C2/m", "property": "band gap", "method": {"name": "HSE06, without phonons or spin–orbit coupling", "program": "dft", "known_error": "In our tests HSE06 closed several narrow gaps, of up to 0.3 eV, and an optical one of 0.75 eV. A zero can also be false where the real crystal has a lower symmetry."}, "caution": "The crystal's structure or ground state is in some doubt; see the notes after the results.", "values": {"band_gap_eV": 0.0}, "structure": {"cell": {"a": 11.428, "b": 4.743, "c": 11.585, "beta": 117.89}, "sites": [["La", "4i", 0.0146, 0, 0.3356], ["La", "4i", 0.1867, 0, 0.1178], ["Pd", "4i", 0.2751, 0, 0.6598], ["Sn", "4i", 0.3513, 0, 0.44], ["Sn", "4i", 0.4782, 0, 0.1178]], "relaxed_in": "r²SCAN", "starting_structure": "a calculated one from the Alexandria database"}, "ground_state": {"method": "r²SCAN", "program": "dft", "energy_above_hull_meV_per_atom": 15, "band_gap_eV": 0.0, "band_gap_with_spin_orbit_eV": 0.0, "magnetic_order": "ferromagnetic", "kind_of_order_is_decided_in_this_method": false}, "notes_on_the_results": {"notes": ["Neither spin has a gap at the Fermi level in HSE06.", "The remaining notes are on the crystal's structure and ground state.", "The magnetic order is undecided, since the lowest states are too close to rank with confidence. DFT often gives a metal weak moments that the real one lacks, so this one's may not be real."]}, "run_times": {"this_property": ["HSE06 single point with band energies (10 atoms, 64 k-points, bands at 10 k-points, spin-polarised): 20 min on 16 vCPUs (Intel Xeon)."]}}